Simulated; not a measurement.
{"formula": "CaLa2PtO6", "space_group": "P2_1/c", "property": "surface energy and band edges", "of": {"face": "(1 0 -1)", "termination": "O, with O at 0.18 Å, O at 0.58 Å and La at 1.11 Å beneath it as cut"}, "method": {"name": "r²SCAN on a slab, with HSE06 for the band edges that are marked so", "program": "dft", "known_error": "In our tests on ten faces, ionisation energies were on average 0.4 eV off in HSE06 and 0.8 in r²SCAN, and up to 1.1 and 1.7 too low (MgO), and seven faces' affinities 0.3 and 0.4 eV off on average, and up to 0.9 and 1.2; the surface energy is untested."}, "notes": ["The band edges are the crystal's own, and leave out the face's states in the gap.", "The cut breaks 12.4 La–O (2.40 to 2.71 Å), 4.1 Ca–O (2.28 Å) and 4.1 Pt–O (2.03 Å) bonds per nm², for the two new faces together.", "The slab is bare and stoichiometric. A learned potential (PET-OMat) chose its cut and starting positions, from which r²SCAN relaxed it, with its middle held. A reconstruction may have been missed.", "The values leave out spin–orbit coupling.", "The remaining notes are on the crystal's structure and ground state.", "In our tests on compounds of Rh, Ir, Pd, Pt or Au with oxygen or a halogen, the gap in r²SCAN was typically 30 to 50% narrower than HSE06's, which may itself be too wide."], "caution": "Some of these results are doubtful; see the notes after them.", "values": {"surface_energy_J_per_m2": 1.39, "ionisation_energy_eV": 4.75, "electron_affinity_eV": 2.01, "ionisation_energy_hse06_eV": 5.54, "electron_affinity_hse06_eV": 1.46, "gap_at_face_eV": 0.95, "empty_surface_states_below_conduction_bottom_eV": 1.79, "tensile_surface_stress_averaged_over_directions_N_per_m": 0.8, "outer_atoms_move_out_from_slab_middle_A": {"O": -0.3}}, "structure": {"cell": {"a": 5.689, "b": 5.939, "c": 9.909, "beta": 124.52}, "sites": [["Ca", "2a", 0, 0, 0], ["La", "4e", 0.266, 0.0572, 0.7491], ["Pt", "2d", 0.5, 0, 0.5], ["O", "4e", 0.1575, 0.0417, 0.2663], ["O", "4e", 0.2646, 0.6872, 0.0532], ["O", "4e", 0.3801, 0.2154, 0.0605]], "relaxed_in": "r²SCAN", "starting_structure": "a calculated one from the Alexandria database", "slab": {"atoms": 60, "thickness_A": 17.1, "surface_cell": {"a": 5.94, "b": 8.16, "gamma": 90.0}}}, "ground_state": {"method": "r²SCAN", "program": "dft", "energy_above_hull_meV_per_atom": 0, "magnetic_order": "none"}, "notes_on_the_results": {"notes": ["The surface stress isn't converged with thickness: a thinner slab gives 1.1 N/m."]}, "run_times": {"this_property": ["The learned potential PET-OMat, first guess at the structure, which DFT may not use (20 atoms): 6 s on 4 vCPUs (Intel Xeon).", "The learned potential PET-OMat, screening and relaxations of candidate slabs, 4 runs (at most 128 atoms): from 87 s (1 face) to 14 min (14 faces) on 16 vCPUs (AMD EPYC), summing to 19 min.", "r²SCAN relaxation in a fixed cell, 6 runs (cell with vacuum): from 25 s (40 atoms, 6 k-points, 6 steps) to 58 s (60 atoms, 6 k-points, 7 steps) on 16 vCPUs (Intel Xeon), summing to 4.0 min.", "r²SCAN single point, 11 runs: from 12 s (20 atoms, 120 k-points) to 6.1 min (60 atoms, 100 k-points, cell with vacuum) on 16 vCPUs (Intel Xeon), summing to 14 min.", "r²SCAN single point, 5 runs: from 21 s (20 atoms, 48 k-points) to 41 s (40 atoms, 9 k-points, cell with vacuum) on 4 vCPUs (Intel Xeon), summing to 2.7 min.", "r²SCAN single point with band energies, 3 runs (60 atoms, cell with vacuum): from 92 s (16 k-points, bands at 28 k-points) to 3.4 min (20 k-points, bands at 29 k-points) on 16 vCPUs (Intel Xeon), summing to 7.5 min.", "r²SCAN single point with band energies, 2 runs (20 atoms, 36 k-points, bands at 1 k-point): 15 to 16 s each on 4 vCPUs (Intel Xeon).", "HSE06 single point with band energies (20 atoms, 36 k-points, bands at 3 k-points): 34 s on 16 vCPUs (Intel Xeon).", "HSE06 single point, 3 runs (40 atoms, cell with vacuum): from 1.9 min to 2.5 min (both of those: 6 k-points) on 16 vCPUs (Intel Xeon), summing to 6.5 min.", "Together these used 14 vCPU-hours.", "These runs were for 4 cuts of its faces together."]}}